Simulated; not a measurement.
{"formula": "CsLiSO4", "space_group": "Pnma", "property": "relaxed structure and ground state", "method": {"name": "r²SCAN+rVV10", "program": "dft", "in_general": "The crystal is relaxed with density functional theory in a plane-wave PAW code, using r²SCAN+rVV10, with spin. That is r²SCAN, a meta-GGA functional, with the nonlocal rVV10 term for dispersion forces. DFT starts from a learned potential's guess (PET-MAD or PET-OMat) where that lies near the starting structure, and from the starting structure too where the guess goes far. A few collinear magnetic orders are tried wherever a moment survives, and the relaxation keeps the starting symmetry unless such an order lowers it. All this is at 0 K, for perfectly ordered crystals, without zero-point energy, spin–orbit coupling or a Hubbard U."}, "values": {"volume_Å3_per_atom": 15.65, "density_g_per_cm3": 3.58, "formation_energy_eV_per_atom": -2.105, "cohesive_energy_eV_per_atom": 4.52, "band_gap_eV": 6.15, "least_direct_gap_eV": 6.15, "magnetic_order": "none"}, "structure": {"cell": {"a": 8.48, "b": 5.422, "c": 9.529}, "sites": [["Cs", "4c", 0.0023, 0.25, 0.2224], ["Li", "4c", 0.3168, 0.25, 0.918], ["S", "4c", 0.2116, 0.25, 0.5791], ["O", "4c", 0.0383, 0.25, 0.5734], ["O", "4c", 0.2644, 0.25, 0.7267], ["O", "8d", 0.2256, 0.5278, 0.0077]], "relaxed_in": "r²SCAN+rVV10", "starting_structure": "a measured one from the Crystallography Open Database", "before_relaxation": {"space_group": "Pnma", "cell": {"a": 8.82, "b": 5.456, "c": 9.456}, "sites": [["Cs", "4c", 0.0015, 0.25, 0.2157], ["Li", "4c", 0.331, 0.25, 0.916], ["S", "4c", 0.204, 0.25, 0.5831], ["O", "4c", 0.0412, 0.25, 0.594], ["O", "4c", 0.2632, 0.25, 0.726], ["O", "8d", 0.2391, 0.5325, 0.0101]]}}, "measured": ["Measured at an unlisted temperature: a = 8.820 Å, b = 5.456 Å and c = 9.456 Å (Doklady Akademii Nauk SSSR 247, 1384, 1979; COD 1530212). The relaxed volume is 3.7% smaller. In the measured cell, the relaxed fractional coordinates put every atom within 0.20 Å of its measured place."], "notes_on_the_results": {"notes": ["Relaxed CsLiSO₄: space group Pnma, 28 atoms in the primitive cell, 15.65 Å³ per atom, 3.58 g/cm³", "Neighbours: Cs has 11 O at 3.16 to 3.56 Å [4 more O at 3.76 to 3.79 Å]. Li has 4 O (2 at 1.88 and 2 at 1.90 Å) [LiO₄ tetrahedron, angles 105 to 113°]. S has 4 O (1 at 1.47 and 3 at 1.48 Å). O1 has 1 S at 1.47 Å, 1 Li at 1.88 Å and 3 Cs (2 at 3.35 and 1 at 3.36 Å). O2 has 1 S at 1.48 Å, 1 Li at 1.88 Å and 4 Cs (2 at 3.36 and 2 at 3.56 Å). O3 has 1 S at 1.48 Å, 1 Li at 1.90 Å and 2 Cs at 3.16 and 3.17 Å. The shortest Cs–Li distance is 3.63 Å and Cs–S 3.77 Å.", "DFT ends in this structure both from the starting structure and from a learned potential's guess.", "Formation energy: −2.105 eV per atom, from bcc Cs (space group Im-3m), bcc Li (space group Im-3m), orthorhombic S₈ (space group Fddd) and O₂ molecules.", "Magnetism: no moments survive from a start with parallel spins.", "Band gap (r²SCAN+rVV10): 6.15 eV, direct, at Γ."]}, "run_times": {"this_calculation": ["The learned potential PET-MAD, first guess at the structure, which DFT may not use (28 atoms): 19 s on 4 vCPUs (Intel Xeon).", "r²SCAN+rVV10 single point, 3 runs (28 atoms): from 17 s (90 k-points) to 54 s (24 k-points, spin-polarised) on 16 vCPUs (Intel Xeon), summing to 1.8 min.", "r²SCAN+rVV10 relaxation, 2 runs (28 atoms): 59 s (16 k-points, 8 steps) and 1.7 min (24 k-points, 10 steps) on 16 vCPUs.", "r²SCAN+rVV10 single point with band energies (28 atoms, 24 k-points, bands at 35 k-points): 16 s on 16 vCPUs (Intel Xeon).", "r²SCAN+rVV10 single point with band energies (28 atoms, 24 k-points, bands at 4 k-points): 17 s on 4 vCPUs (AMD EPYC).", "Together these used 78 vCPU-minutes."]}}